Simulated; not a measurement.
{"formula": "LaYPt10", "space_group": "Pmmm", "property": "relaxed structure and formation energy", "method": {"name": "r²SCAN", "program": "our DFT code", "known_error": "On alloys and other crystals with few anions or none in our tests, it missed measured formation enthalpies by 0.05 eV per atom and volumes by 1.5% on average. Its competing phases and elements may have used any of our builds. Put on one zero, their energies agreed within 0.13 meV per atom in nine of ten, but about one magnetic run in fifty ended in another state."}, "notes": ["A learned potential took the relaxation's first steps, and DFT finished it. No distortion of lower symmetry was looked for, except any that an order of spins or orbitals brings, so the crystal may be unstable against one.", "The values with spin–orbit coupling rest on a further run, with no atom moved. All the others leave it out. In our tests on six compounds, our DFT code and VASP differed by 0.01 eV per atom on average in the coupling's effect on the formation energy.", "The hull is built from a list of measured and predicted phases of these elements, in the same method. Most of those were relaxed by a learned potential and then loosely by DFT, which in a few left the potential's cell as it was.", "In our tests the cohesive energies of 22 transition metals missed by 0.4 eV per atom on average, and a compound carries its elements' errors in proportion.", "The states at the Fermi level are averaged over about 0.1 eV.", "A label such as Pt1 counts that element's sites, in the structure's order.", "The formation energy is relative to double hcp La, hcp Y (ferromagnetic in r²SCAN, unlike the real metal; the moments lower that metal by about 40 meV per Y atom) and fcc Pt.", "Our list of phases has no other structure of this formula, so none was compared."], "values": {"formation_energy_eV_per_atom": -0.784, "energy_above_hull_meV_per_atom": 1, "cohesive_energy_eV_per_atom": 6.19, "band_gap_eV": 0.0, "states_at_fermi_level_per_eV_per_atom": 0.64, "unenhanced_sommerfeld_coefficient_mJ_per_K2_per_mol_of_atoms": 1.5, "density_g_per_cm3": 16.42, "volume_Å3_per_atom": 18.36, "magnetic_order": "none", "formation_energy_with_spin_orbit_eV_per_atom": -0.759, "band_gap_with_spin_orbit_eV": 0.0, "states_at_fermi_level_with_spin_orbit_per_eV_per_atom": 0.65, "dimensions_of_bonding": 3, "is_polar": false, "nearest_neighbours_Å": {"Pt–Pt": 2.66, "Y–Pt": 3.05, "La–Pt": 3.12}, "neighbours": {"La": "18 Pt at 3.12 to 3.50 Å", "Y": "18 Pt (6 at 3.05 to 3.08 and 12 at 3.45 to 3.47 Å)", "Pt1": "8 Pt (4 at 2.66 and 4 at 2.68 Å) and 4 Y at 3.47 Å [icosahedron]", "Pt2": "8 Pt (4 at 2.70 and 4 at 2.72 Å) and 4 La at 3.47 Å [icosahedron]", "Pt3": "9 Pt at 2.68 to 3.09 Å, 2 Y at 3.08 Å and 1 La at 3.14 Å", "Pt4": "9 Pt (6 at 2.69 to 2.72 and 3 at 3.09 to 3.19 Å), 1 Y at 3.05 Å and 2 La at 3.12 Å", "Pt5": "8 Pt at 2.66 to 2.70 Å, 2 Y at 3.45 Å and 2 La at 3.50 Å [icosahedron]"}, "lowest_mixture_of_other_formulas": [{"formula": "LaPt5", "space_group": "P6/mmm", "share_of_atoms": 0.5, "formation_energy_eV_per_atom": -0.83, "structure_is_from": "the Materials Project"}, {"formula": "YPt5", "space_group": "P6/mmm", "share_of_atoms": 0.5, "formation_energy_eV_per_atom": -0.741, "structure_is_by_analogy": true}], "energy_above_that_mixture_meV_per_atom": 1}, "structure": {"cell": {"a": 4.419, "b": 5.362, "c": 9.296}, "sites": [["La", "1a", 0, 0, 0], ["Y", "1g", 0, 0.5, 0.5], ["Pt", "1d", 0.5, 0, 0.5], ["Pt", "1f", 0.5, 0.5, 0], ["Pt", "2q", 0, 0, 0.3374], ["Pt", "2r", 0, 0.5, 0.1715], ["Pt", "4v", 0.5, 0.2512, 0.253]], "relaxed_in": "r²SCAN", "before_relaxation": {"source": "a calculated one from the Alexandria database", "space_group": "Pmmm", "cell": {"a": 4.449, "b": 5.417, "c": 9.345}, "sites": [["La", "1a", 0, 0, 0], ["Y", "1g", 0, 0.5, 0.5], ["Pt", "1d", 0.5, 0, 0.5], ["Pt", "1f", 0.5, 0.5, 0], ["Pt", "2q", 0, 0, 0.3365], ["Pt", "2r", 0, 0.5, 0.1713], ["Pt", "4v", 0.5, 0.2513, 0.2527]]}}, "notes_on_the_results": {"notes": ["The relaxed crystal is itself among the listed phases, one from Alexandria.", "No lower state came from starting with parallel spins."]}, "run_times": {"relaxation_and_ground_state": ["The learned potential PET-MAD, first guess at the structure, which DFT may not use (12 atoms): 11 s on 4 vCPUs (AMD EPYC).", "Our DFT code, r²SCAN single point, 5 runs (12 atoms): from 14 s (144 k-points, light settings) to 27 s (144 k-points, spin-polarised, light settings) on 4 vCPUs (AMD EPYC), summing to 1.8 min.", "Our DFT code, r²SCAN relaxation, 2 runs (12 atoms, 4 steps): 7 s (180 k-points) and 22 s (392 k-points) on 16 vCPUs.", "Our DFT code, r²SCAN single point with band energies (12 atoms, 210 k-points, bands at 195 k-points): 19 s on 16 vCPUs (AMD EPYC).", "Our DFT code, r²SCAN single point with density of states (12 atoms, 108 k-points, 864-point k-mesh for the density of states): 16 s on 16 vCPUs (Intel Xeon).", "Our DFT code, r²SCAN+SOC single point with density of states (12 atoms, 108 k-points, 864-point k-mesh for the density of states): 49 s on 16 vCPUs (Intel Xeon).", "Together these used 38 vCPU-minutes."]}}